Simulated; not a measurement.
{"formula": "Na4Ti5O12", "space_group": "P-3", "property": "relaxed structure and formation energy", "method": {"name": "r²SCAN", "program": "dft", "known_error": "On oxides and halides in our tests, it missed measured formation enthalpies by 0.07 eV per atom and volumes by 1% on average. Its competing phases and elements may have used any of our builds. Put on one zero, their energies agreed within 0.13 meV per atom in nine of ten, but about one magnetic run in fifty ended in another state."}, "notes": ["A learned potential took the relaxation's first steps, and DFT finished it. No distortion of lower symmetry was looked for, except any that an order of spins or orbitals brings, so the crystal may be unstable against one.", "The hull is built from a list of measured and predicted phases of these elements, in the same method. Most of those were relaxed by a learned potential and then loosely by DFT, which in a few left the potential's cell as it was.", "In our tests the cohesive energies of 22 transition metals missed by 0.4 eV per atom on average, and a compound carries its elements' errors in proportion.", "A label such as Na1 counts that element's sites, in the structure's order.", "The formation energy is relative to bcc Na, ω-Ti (lower in r²SCAN than its usual form) and O₂ molecules.", "In a wide-gap oxide of Ti, V, Nb, Ta, Mo or W, the gap in r²SCAN is typically 0 to 15% below the measured edge of absorption, by our tests."], "values": {"formation_energy_eV_per_atom": -2.984, "energy_above_hull_meV_per_atom": 0, "cohesive_energy_eV_per_atom": 5.93, "band_gap_eV": 3.05, "gap_is_direct": false, "least_direct_gap_eV": 3.09, "density_g_per_cm3": 3.73, "volume_Å3_per_atom": 11.11, "magnetic_order": "none", "dimensions_of_bonding": 3, "is_polar": false, "nearest_neighbours_Å": {"Ti–O": 1.83, "Na–O": 2.3}, "neighbours": {"Na1": "6 O (3 at 2.33 and 3 at 2.40 Å) [3 more O at 3.14 Å]", "Na2": "12 O (3 at 2.30, 3 at 2.65 and 6 at 3.03 to 3.12 Å) and 1 Ti at 3.03 Å [distorted NaO₁₂ cuboctahedron]", "Ti1": "6 O at 1.95 Å [TiO₆ octahedron]", "Ti2": "6 O (3 at 1.89 and 3 at 2.09 Å)", "Ti3": "6 O (3 at 1.83 and 3 at 2.16 Å) [TiO₆ octahedron, uneven bonds, angles 75 to 97°]", "O1": "3 Ti (1 at 1.89, 1 at 2.09 and 1 at 2.16 Å) and 3 Na (1 at 2.33, 1 at 3.12 and 1 at 3.14 Å)", "O2": "2 Ti at 1.83 and 1.95 Å (157° apart) and 3 Na (1 at 2.30, 1 at 2.40 and 1 at 2.65 Å)"}, "shortest_distances_of_other_pairs_Å": {"Na–Ti": 2.97, "Ti–Ti": 2.97, "Na–Na": 3.61}, "lowest_mixture_of_other_formulas": [{"formula": "Na2Ti3O7", "space_group": "P2_1/m", "share_of_atoms": 0.816, "formation_energy_eV_per_atom": -3.019, "structure_is_from": "the Materials Project"}, {"formula": "Na8Ti5O14", "space_group": "P-1", "share_of_atoms": 0.184, "formation_energy_eV_per_atom": -2.755, "structure_is_from": "the Materials Project"}], "energy_above_that_mixture_meV_per_atom": -14}, "measured": ["Measured on Na4Ti5O12 (P3): volume 11.15 Å³/atom (295 K, diffraction)."], "structure": {"cell": {"a": 5.314, "c": 9.537}, "sites": [["Na", "2c", 0, 0, 0.3109], ["Na", "2d", "1/3", "2/3", 0.1012], ["Ti", "1a", 0, 0, 0], ["Ti", "2d", "1/3", "2/3", 0.4716], ["Ti", "2d", "1/3", "2/3", 0.783], ["O", "6g", 0.0157, 0.4288, 0.6223], ["O", "6g", 0.0976, 0.7654, 0.8788]], "relaxed_in": "r²SCAN", "before_relaxation": {"source": "a calculated one from the Materials Project", "space_group": "P-3", "cell": {"a": 5.315, "c": 9.544}, "sites": [["Na", "2c", 0, 0, 0.3099], ["Na", "2d", "1/3", "2/3", 0.0995], ["Ti", "1a", 0, 0, 0], ["Ti", "2d", "1/3", "2/3", 0.472], ["Ti", "2d", "1/3", "2/3", 0.7823], ["O", "6g", 0.0166, 0.4275, 0.6222], ["O", "6g", 0.0953, 0.7632, 0.8787]]}}, "notes_on_the_results": {"notes": ["Through its 6 O, Na1 shares faces with 3 Na and 1 Ti, edges with 3 Ti, and corners with 3 Na (Na–O–Na 163°) and 6 Ti. Through its 12 O, Na2 shares faces with 6 Na and 8 Ti, and corners with 9 Na and 3 Ti. Through its 6 O, Ti1 shares faces with 8 Na, and corners with 6 Ti (Ti–O–Ti 157°). Through its 6 O, Ti2 shares faces with 1 Na and 1 Ti, edges with 3 Ti, and corners with 9 Na and 3 Ti (Ti–O–Ti 150°). Through its 6 O, Ti3 shares faces with 4 Na and 1 Ti, edges with 3 Na, and corners with 6 Ti (Ti–O–Ti 150 to 157°).", "Learned potentials relaxed some other structures of this formula and put them higher, and DFT didn't calculate them, so one may still be lower. The nearest are in space groups P-1 and C2/c, and are estimated to lie about 15 and 45 meV per atom higher.", "The relaxed crystal is itself among the listed phases, one from the Materials Project, and the Materials Project or the COD lists a sample in its space group.", "No moments survive from a start with parallel spins.", "The band gap is indirect, from M to A. The least direct gap lies at A."]}, "run_times": {"relaxation_and_ground_state": ["The learned potential PET-MAD, first guess at the structure, which DFT may not use (21 atoms): 16 s on 4 vCPUs (AMD EPYC).", "r²SCAN single point, 2 runs (21 atoms): 19 s (196 k-points) and 21 s (48 k-points, spin-polarised) on 4 vCPUs (Intel Xeon).", "r²SCAN relaxation (21 atoms, 48 k-points, 5 steps): 8 s on 4 vCPUs (AMD EPYC 9R45).", "r²SCAN single point with band energies, 2 runs (21 atoms, 48 k-points): 8 s (bands at 36 k-points) and 9 s (bands at 53 k-points) on 4 vCPUs (Intel Xeon 6975P-C).", "Together these used 5.4 vCPU-minutes."]}}